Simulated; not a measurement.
{"formula": "Ag2PdBr8", "space_group": "C2/m", "property": "pair of antisites", "of": {"defect": "Ag and Pd on each other's sites", "charge": 0}, "method": {"name": "r²SCAN+rVV10 supercell, relaxed in a fixed cell", "program": "dft", "known_error": "It wasn't checked against measurement; in our tests larger cells changed it by up to 0.52 eV, and may change it by more where the two atoms aren't neighbours or leave their sites."}, "notes": ["Only the neutral defect was calculated, though in a crystal with a gap a charged one may cost less."], "caution": "The crystal's structure or ground state is in some doubt; see the notes after the results.", "structure": {"cell": {"a": 10.761, "b": 10.017, "c": 6.828, "beta": 113.5}, "sites": [["Ag", "4i", 0.1464, 0, 0.5675], ["Pd", "2a", 0, 0, 0], ["Br", "4i", 0.2404, 0, 0.2729], ["Br", "4i", 0.4086, 0, 0.8245], ["Br", "8j", 0.0653, 0.1764, 0.8028]], "relaxed_in": "r²SCAN+rVV10", "starting_structure": "a calculated one from the Alexandria database"}, "values": {"energy_to_exchange_two_nearby_atoms_eV": null}, "ground_state": {"method": "r²SCAN+rVV10", "program": "dft", "energy_above_hull_meV_per_atom": 82, "magnetic_order": "none"}, "notes_on_the_results": {"notes": ["Its energy isn't settled. Of the 49 atoms over 5.2 Å away, it moves 12 by more than the 0.5 Å that is allowed. The largest such move is Br's 1.22 Å, so the supercell may be too small for it, or the crystal unstable. The crystal itself has a lower form, into which the defect lets it relax. With both atoms back on their own sites, the supercell of 66 atoms relaxes to 9 meV per atom under the crystal, or 0.60 eV in all. There Ag has moved furthest, by 0.83 Å, and to within 0.1 Å the space group is Cm. In a supercell of 66 atoms that repeats every 10.8 Å, the calculation gave 0.85 eV for the exchange of Ag–Pd (3.86 Å). The swap is set against the supercell relaxed without it, which lies 0.60 eV under the undistorted crystal. The cell's net moment changed by 1.56 μB. A lone swap's energy in this crystal may be very different, so nothing here counts as a value. A learned potential (PET-OMat) finds the crystal itself ready to distort, as DFT does, so DFT started from the undistorted crystal. Other minima weren't looked for, and one may be lower.", "The remaining notes are on the crystal's structure and ground state.", "The crystal's relaxation moved far from the starting structure.", "In our tests on compounds of Rh, Ir, Pd, Pt or Au with oxygen or a halogen, so narrow a gap in r²SCAN+rVV10 was typically 45 to 65% narrower than HSE06's, which may itself be too wide."]}, "run_times": {"this_property": ["The learned potential PET-OMat, relaxations of a supercell with an antisite pair (66 atoms, 2 defect positions): 47 s on 16 vCPUs (AMD EPYC).", "r²SCAN+rVV10 relaxation in a fixed cell, 5 runs (66 atoms, 6 k-points): from 1.9 min (12 steps) to 6.5 min (spin-polarised, 14 steps) on 16 vCPUs (Intel Xeon), summing to 19 min.", "r²SCAN+rVV10 single point, 8 runs: from 14 s (11 atoms, 120 k-points) to 1.9 min (66 atoms, 6 k-points, spin-polarised) on 16 vCPUs, summing to 11 min.", "r²SCAN+rVV10 single point (11 atoms, 36 k-points): 12 s on 4 vCPUs (Intel Xeon).", "Together these used 8.2 vCPU-hours.", "Its runs, timed or not, include those on the perfect crystal."]}}